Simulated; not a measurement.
{"formula": "Sr2Ti6O13", "space_group": "C2/m", "property": "surface energy and band edges", "of": {"face": "(1 0 0)", "termination": "half a plane of O, with Sr at 0.71 Å beneath it as cut"}, "method": {"name": "r²SCAN+U (U = 1.4 eV on Ti) on a slab, with HSE06 for the band edges that are marked so", "program": "dft", "known_error": "Magnets with a gap are untested, and on ten faces of other crystals ionisation energies were on average 0.8 eV too low in r²SCAN and 0.4 eV off in HSE06, and up to 1.7 and 1.1 too low. No slab in those tests had a U."}, "notes": ["The slab was started in the crystal's magnetic order, and no other was tried at the face.", "The moments are sizes, for each element's outermost atoms, however deep those lie. Each is within a sphere whose radius is about 0.4 of its atom's shortest bond, so a change in that bond at the face changes the value by that alone.", "The cut leaves half of one plane on each side, and a face that ends in a whole plane can have very different values.", "The cut breaks 22.5 Sr–O (2.60 to 2.97 Å) and 2.8 Ti–O (1.88 Å) bonds per nm², for the two new faces together.", "With a U, the d or f electrons at a face may have several states, and no other was sought.", "The slab is bare and stoichiometric. A learned potential (PET-OMat) chose its cut and starting positions, from which r²SCAN+U relaxed it, with its middle held. A reconstruction may have been missed.", "The remaining notes are on the crystal's structure and ground state.", "r²SCAN+U can choose the wrong magnetic order, or give one to a crystal that really has none.", "A U can give moments to a compound with one d electron that really has none, as it does the metal SrVO₃, and VO₂, whose ions really pair."], "values": {"surface_energy_J_per_m2": 0.89, "ionisation_energy_eV": 3.23, "electron_affinity_eV": 2.43, "ionisation_energy_hse06_eV": 3.62, "electron_affinity_hse06_eV": 2.22, "gap_at_face_eV": 0.8, "tensile_surface_stress_averaged_over_directions_N_per_m": -0.1, "outer_atoms_move_out_from_slab_middle_A": {"O": -0.15}, "moment_within_spheres_of_topmost_atoms_μB": {"Ti": {"least": 0, "greatest": 0.51}}, "their_moment_within_spheres_in_the_crystal_μB": {"Ti": 0.0}}, "structure": {"cell": {"a": 14.824, "b": 3.894, "c": 9.111, "beta": 98.34}, "sites": [["Sr", "4i", 0.4514, 0, 0.2213], ["Ti", "4i", 0.1209, 0, 0.0982], ["Ti", "4i", 0.1644, 0, 0.4435], ["Ti", "4i", 0.2446, 0, 0.7745], ["O", "2a", 0, 0, 0], ["O", "4i", 0.0647, 0, 0.2996], ["O", "4i", 0.1249, 0, 0.6205], ["O", "4i", 0.1656, 0, 0.9153], ["O", "4i", 0.2362, 0, 0.2494], ["O", "4i", 0.3006, 0, 0.5692], ["O", "4i", 0.376, 0, 0.8862]], "relaxed_in": "r²SCAN+U (U = 1.4 eV on Ti)", "starting_structure": "a measured one from the Crystallography Open Database", "slab": {"atoms": 126, "thickness_A": 22.0, "surface_cell": {"a": 7.79, "b": 9.11, "gamma": 90.0}}}, "ground_state": {"method": "r²SCAN+U", "program": "dft", "energy_above_hull_meV_per_atom": 16, "magnetic_order": "antiferromagnetic"}, "notes_on_the_results": {"notes": ["Another cut of this face gives 0.97 J/m², as the mean of its two sides."]}, "run_times": {"this_property": ["The learned potential PET-OMat, first guess at the structure, which DFT may not use (42 atoms): 13 s on 4 vCPUs (Intel Xeon).", "The learned potential PET-OMat, screening and relaxations of candidate slabs, 4 runs: from 2.1 min (at most 96 atoms, 1 face) to 10 min (at most 200 atoms, 6 faces) on 16 vCPUs (AMD EPYC), summing to 24 min.", "r²SCAN+U relaxation in a fixed cell, 3 runs (84 atoms, spin-polarised, cell with vacuum): from 23 min (9 k-points, 7 steps) to 93 min (9 k-points, 17 steps) on 16 vCPUs (AMD EPYC), summing to 2.7 h.", "r²SCAN+U relaxation in a fixed cell, 6 runs (spin-polarised, cell with vacuum): from 21 min (126 atoms, 6 k-points, 8 steps) to 2.0 h (126 atoms, 20 k-points, 8 steps) on 32 vCPUs, summing to 7.0 h.", "r²SCAN+U single point, 9 runs (spin-polarised): from 65 s (42 atoms, 4×4×4 k-mesh) to 32 min (84 atoms, 16 k-points, cell with vacuum) on 16 vCPUs, summing to 79 min.", "r²SCAN+U single point, 12 runs (spin-polarised): from 3.7 min (42 atoms, 378 k-points) to 7.0 h (126 atoms, 56 k-points, cell with vacuum) on 32 vCPUs, summing to 14 h.", "r²SCAN+U single point with band energies, 4 runs (126 atoms, spin-polarised, cell with vacuum): from 19 min (12 k-points, bands at 17 k-points) to 2.3 h (16 k-points, bands at 20 k-points) on 32 vCPUs, summing to 4.5 h.", "r²SCAN+U single point with band energies, 2 runs (42 atoms, bands at 1 k-point, spin-polarised): 36 s (18 k-points) and 72 s (48 k-points) on 16 vCPUs (Intel Xeon).", "HSE06 single point with band energies (42 atoms, 18 k-points, bands at 5 k-points, spin-polarised): 17 min on 32 vCPUs (AMD EPYC).", "HSE06 single point, 4 runs (84 atoms, spin-polarised, cell with vacuum): from 2.4 h (6 k-points) to 6.3 h (9 k-points) on 32 vCPUs, summing to 14 h.", "r²SCAN+U relaxation in a fixed cell, with its SCF unconverged (84 atoms, 9 k-points, spin-polarised, cell with vacuum): 16 min on 16 vCPUs (AMD EPYC).", "r²SCAN+U single point, with its SCF unconverged (126 atoms, 56 k-points, spin-polarised, cell with vacuum): 5.2 h on 32 vCPUs (Intel Xeon).", "r²SCAN+U single point, out of memory (126 atoms, 56 k-points, spin-polarised, cell with vacuum): 44 s on 32 vCPUs (Intel Xeon).", "HSE06 single point, with its SCF unconverged (84 atoms, 9 k-points, spin-polarised, cell with vacuum): 12 min on 32 vCPUs (AMD EPYC).", "Together these used 1541 vCPU-hours.", "These runs were for 4 cuts of its faces together."]}}